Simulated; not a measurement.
{"formula": "Rb4Zr6CCl18", "space_group": "C2/m", "property": "band gap under pressure", "method": {"name": "r²SCAN+rVV10, from cells of slightly less and more volume with the shape and atoms relaxed, at 0 K", "program": "dft", "known_error": "In our tests of r²SCAN on nine mostly stiff crystals without moments, the gap's dE/d ln V was on average 1.0 eV from the measured one and its dE/dP 7 meV per GPa, though a soft crystal's error per GPa can be many times that."}, "notes": ["The remaining notes are on the crystal's structure and ground state.", "The gap of a halide in r²SCAN+rVV10 is typically 25 to 35% too narrow, by our tests."], "caution": "Some of these results are doubtful; see the notes after them.", "values": {"gap_slope_with_pressure_meV_per_GPa": -25.2, "gap_slope_with_log_volume_eV": 0.39, "least_direct_gap_slope_with_log_volume_eV": 0.3, "hydrostatic_bulk_modulus_GPa": 15.3}, "structure": {"cell": {"a": 10.628, "b": 16.841, "c": 9.65, "beta": 115.7}, "sites": [["Rb", "8j", 0.0995, 0.3398, 0.3133], ["Zr", "4i", 0.1165, 0, 0.8473], ["Zr", "8j", 0.1475, 0.0959, 0.1522], ["C", "2a", 0, 0, 0], ["Cl", "4g", 0, 0.2131, 0], ["Cl", "4i", 0.2509, 0, 0.6808], ["Cl", "4i", 0.3293, 0, 0.3351], ["Cl", "8j", 0.0333, 0.1074, 0.3326], ["Cl", "8j", 0.1852, 0.2944, 0.672], ["Cl", "8j", 0.2067, 0.3928, 0.9992]], "relaxed_in": "r²SCAN+rVV10", "starting_structure": "a calculated one from the Materials Project"}, "ground_state": {"method": "r²SCAN+rVV10", "program": "dft", "energy_above_hull_meV_per_atom": 0, "band_gap_eV": 1.39, "magnetic_order": "none"}, "notes_on_the_results": {"notes": ["With 2% less and more volume (steps of 0.02 in ln V), and the shape and atoms relaxed, the pressure changes by +0.33 and −0.28 GPa, which is a bulk modulus of 15.3 GPa. Each 1% of volume changes a by −0.09%, b by 0.74% and c by 0.24%, and the angles too.", "The r²SCAN+rVV10 gap changes by −8 meV when squeezed and by +8 meV when stretched, so dE/d ln V is 0.39 eV and dE/dP is −25.2 meV per GPa.", "The least direct gap changes by −6 meV when squeezed and by +6 meV when stretched, so its dE/d ln V is 0.30 eV and its dE/dP is −19.7 meV per GPa.", "A slope of under 1 eV in the volume is within the method's error, so even its sign is unsure."]}, "run_times": {"this_property": ["r²SCAN+rVV10 relaxation in a fixed cell, 9 runs (29 atoms, 60 k-points): from 25 s (3 steps) to 76 s (5 steps) on 16 vCPUs (AMD EPYC), summing to 6.7 min.", "r²SCAN+rVV10 single point with band energies, 3 runs (29 atoms, 20 k-points, bands at 48 k-points): 15 to 25 s each on 16 vCPUs (AMD EPYC), summing to 64 s.", "Together these used 2.1 vCPU-hours."]}}